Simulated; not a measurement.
{"formula": "MgIn3Sn", "space_group": "P2_1/c", "property": "electric field gradients and quadrupole couplings", "method": {"name": "r²SCAN", "program": "dft", "known_error": "In our tests on 74 crystals, 83 quadrupole couplings of various elements lay typically 10% from the measured ones, and within 25% four times in five, though small ones can be far off."}, "notes": ["The gradients are for atoms at rest. Vzz is the tensor's principal value of largest size. A coupling is the size of eQVzz/h, for the isotope's tabulated quadrupole moment Q (Stone, IAEA, INDC(NDS)-0833, 2021). A site's number counts its element's sites in the structure's order.", "Spin–orbit coupling is left out, which can move the gradients at and beside In and Sn. In our tests it moved some heavy elements' by next to nothing, and Bi's in Bi₂Se₃ by over half.", "The remaining notes are on the crystal's structure and ground state.", "r²SCAN puts grey tin, the reference for Sn, about 0.1 eV per atom too far below white tin, the metal (against the real difference in Mehl et al., arXiv:2010.07168). So a metal's formation energy can be about 0.1 eV too high for each Sn atom, as our fit to measured intermetallics also finds, with a wide scatter. That changes its energy above the hull only where elemental Sn is a competing phase."], "caution": "Some of these results are doubtful; see the notes after them.", "values": {"sites": {"Mg": {"Vzz_1e21_V_per_m2": -0.64, "asymmetry": 0.58, "isotope": "25Mg", "quadrupole_coupling_size_MHz": 3.07, "highest_NQR_line_MHz": 0.87}, "In1": {"Vzz_1e21_V_per_m2": 2.04, "asymmetry": 0.39, "Vzz_axis": "at 53° to its shortest bond (to In)", "isotope": "115In", "quadrupole_coupling_size_MHz": 38.1, "highest_NQR_line_MHz": 6.26}, "In2": {"Vzz_1e21_V_per_m2": -6.23, "asymmetry": 0.68, "Vzz_axis": "at 12° to its shortest bond (to In)", "isotope": "115In", "quadrupole_coupling_size_MHz": 116, "highest_NQR_line_MHz": 18.7}, "In3": {"Vzz_1e21_V_per_m2": -7.44, "asymmetry": 0.74, "Vzz_axis": "at 14° to its shortest bond (to In)", "isotope": "115In", "quadrupole_coupling_size_MHz": 139, "highest_NQR_line_MHz": 22.1}, "Sn": {"Vzz_1e21_V_per_m2": 11.8, "asymmetry": 0.93}}}, "structure": {"cell": {"a": 7.348, "b": 8.809, "c": 10.713, "beta": 132.28}, "sites": [["Mg", "4e", 0.265, 0.1431, 0.1946], ["In", "4e", 0.0457, 0.1453, 0.8185], ["In", "4e", 0.2242, 0.5481, 0.185], ["In", "4e", 0.4741, 0.1441, 0.5694], ["Sn", "4e", 0.2808, 0.6594, 0.5344]], "relaxed_in": "r²SCAN", "starting_structure": "a calculated one from the Alexandria database"}, "ground_state": {"method": "r²SCAN", "program": "dft", "energy_above_hull_meV_per_atom": 66, "magnetic_order": "none"}, "notes_on_the_results": {"notes": ["At In1, a coarser mesh of k-points changes the gradient by 12%.", "At In2, a coarser mesh of k-points changes the gradient by 6%.", "By Löwdin's projections, In1's p orbital along the axis of Vzz holds 0.60 electrons, and the two across it 0.71 each on average; In2's p orbital along the axis of Vzz holds 0.69 electrons, and the two across it 0.59 each on average; In3's p orbital along the axis of Vzz holds 0.81 electrons, and the two across it 0.66 each on average. These counts move charge from anions to cations, so they compare only between sites with like neighbours, and to about 0.03 electron. In our tests an imbalance of under 0.2 electron followed the gradient poorly.", "At Mg and Sn, a coarser mesh of k-points may change the gradient by up to a quarter, or by 0.04 × 10²¹ V/m² where it is small.", "Where the asymmetry is near 1, Vzz's sign and axis say little.", "The remaining notes are on the crystal's structure and ground state.", "The crystal's relaxation moved far from the starting structure."]}, "run_times": {"this_property": ["r²SCAN single point with electric field gradients, 2 runs (20 atoms): 31 s (180 k-points) and 59 s (360 k-points) on 16 vCPUs (Intel Xeon).", "r²SCAN single point (20 atoms, 168 k-points): 57 s on 16 vCPUs (Intel Xeon).", "Together these used 39 vCPU-minutes."]}}